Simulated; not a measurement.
{"formula": "ZrNiIr", "space_group": "P6_3/mmc", "property": "orbital make-up of the electronic states", "method": {"name": "r²SCAN, with Löwdin's projections of the states", "program": "our DFT code", "known_error": "In our tests on 61 crystals, our DFT code and VASP agreed within 0.05 eV on a centre and 1 point on a share nine times in ten, but another choice of orbitals often changes a share by 10 to 60% of itself, and typically moves a centre by 0.1 eV, or by 0.3 for an early metal's d and 0.7 for a metal's p."}, "notes": ["Our DFT code projects the states on free atoms' orbitals, made orthogonal by Löwdin's method, and our own script averages over energy, so counts and shares are approximate.", "A shell's centre is the mean energy of the middle 80% of its filled states, over all its element's atoms, and its marks are the means around their 10% and 90% points. Its count includes its share of the bonds, so a formally empty shell has one too.", "Energies are from the Fermi level, and states are counted down to −12 eV, or −17 for Zr 4d. A shell may have gaps between its marks, so its centre is a mean and needn't be a level. Weight in a distant band can pull a mark far out, and the centre too.", "Densities of states are of both spins, and are converged to about 5%, except beside narrow peaks and in dips. Those at the Fermi level are averaged over about 0.1 eV, so beside a steep edge they take in its tail.", "The rest of the states lies in shells that aren't named, such as most elements' outer s, or in no orbital, as between the atoms. Most metals' empty p shells aren't projected on, so their neighbours' counts and shares take in part of that weight.", "These states are calculated without spin–orbit coupling, which would split Ir 5d."], "values": {"filled_shells": {"Zr 4d": {"electrons_per_atom": 3.1, "centre_eV": -3.08, "lower_mark_eV": -5.2, "upper_mark_eV": -0.9}, "Ni 3d": {"electrons_per_atom": 8.9, "centre_eV": -1.98, "lower_mark_eV": -3.7, "upper_mark_eV": -1.0}, "Ir 5d": {"electrons_per_atom": 8.0, "centre_eV": -3.09, "lower_mark_eV": -4.9, "upper_mark_eV": -1.0}}, "states_at_the_fermi_level_per_eV_per_atom": 0.53, "mean_states_per_eV_per_atom_in_ranges_from_the_fermi_level": {"−1.5 to 0 eV": 1.08, "−0.3 to 0 eV": 0.68, "0 to 0.3 eV": 0.45, "0 to 1.5 eV": 0.49}, "shares_at_the_fermi_level_percent": {"Ir 5d": 31, "Ni 3d": 29, "Zr 4d": 21, "the rest": 18}, "states_at_the_fermi_level_per_eV_per_atom_of_its_element": {"Zr 4d": 0.34, "Ni 3d": 0.47, "Ir 5d": 0.5}}, "structure": {"cell": {"a": 4.354, "c": 5.468}, "sites": [["Zr", "2c", "1/3", "2/3", 0.25], ["Ni", "2d", "1/3", "2/3", 0.75], ["Ir", "2a", 0, 0, 0]], "relaxed_in": "r²SCAN", "starting_structure": "a calculated one from the Open Quantum Materials Database"}, "ground_state": {"method": "r²SCAN", "program": "our DFT code", "energy_above_hull_meV_per_atom": 0, "magnetic_order": "none"}, "notes_on_the_results": {"notes": ["Within 1.5 eV of the Fermi level the density of states, per eV and atom and averaged over about 0.1 eV, is highest (2.88) at the lower end of that range. Within 1.5 eV of the Fermi level it is lowest (0.26) at +0.75 eV."]}, "run_times": {"this_property": ["Our DFT code, r²SCAN single point with density of states (6 atoms, 700 k-points, 3,468-point k-mesh for the density of states): 24 s on 4 vCPUs (AMD EPYC)."]}}